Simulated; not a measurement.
{"material": "amorphous W₆₃Ti₁₉Al₁₈", "family": "amorphous metals", "design": {"base": "W", "second": "Ti", "second_percent": 19, "third": "Al", "third_percent": 18, "fourth": null, "fourth_percent": 0}, "nominal_atomic_percent": {"Al": 18.0, "Ti": 19.0, "W": 63.0}, "method": "One cell of this glass, which learned potentials quenched from the melt and DFT then relaxed. One cell's values scatter about the glass's. So fast a quench leaves more disorder than a real glass has, and the composition may really crystallise or unmix. VASP then calculated the cells in r²SCAN at one k-point, without spin. A cell counts as relaxed if no force is over 0.15 eV/Å. For the moduli, our DFT code relaxed the atoms of this cell further, to a tolerance of 0.01 eV/Å, in r²SCAN at one k-point, at VASP's volume and with spin treated as in VASP. No atom moved by more than 0.05 Å. Our DFT code then relaxed the atoms again under each of six strains, at ±1%. A cell gives no moduli if an atom then moves by over 0.15 Å. One k-point is coarse for a metal, so a finer mesh could move the moduli either way. The moduli are Voigt's averages, an upper bound. Neighbours are counted within the mean of their solid-angle shells, and their means are over the atoms. The mean bond length is over all those pairs. The check against measurements used each kind of bond's median instead, and not this mean. The formation energy is from the elements' crystals and molecules, whose runs had their own cutoff and k-meshes, with no correction.", "check_against_measurements": {"summary": "Against measurements on amorphous metals, this method's mean error, and its root-mean-square error in a change, were: density 3% high and 9% (31 cases); Young's modulus 9% low and 17% (58 cases, and 2 with no value). Over amorphous materials of all sorts, they were 1% high and 2% for 50 bond lengths, and 1% high and 13% for 53 coordination numbers. No formation energy or thermal conductivity was compared. Magnetisations were compared almost only for alloys rich in Fe, Co and Ni. The spins start parallel, so a dilute alloy can keep a moment here and really be no ferromagnet, as Co₄₅Y₅₅ did, with 0.12 T. Moduli for which DFT relaxed the atoms under strain, as here, weren't compared with measurements. In those that were, a learned potential proposed how the atoms shift, which relaxes them less fully, and so gives stiffer values. So this record's method is probably further below measured moduli, on average, than that comparison shows.", "properties": {"density": {"bar": "missed, with an error in a change of 9%, against a bar of 5.5% and 80% for predicting no change", "least_change_taken_as_resolved": "10%"}, "Young's modulus": {"bar": "unchecked", "least_change_taken_as_resolved": "22%"}}}, "atoms_in_the_cell": {"Al": 18, "Ti": 19, "W": 63}, "density_g_per_cm3": 13.159, "youngs_modulus_gpa": 152.29, "mean_coordination": 12.68, "mean_bond_length_angstrom": 2.902, "formation_energy_ev_per_atom": 0.205, "bulk_modulus_gpa": 198.81, "shear_modulus_gpa": 55.486, "failures": [], "structure_from_the_learned_potential": {"cubic_cell_side_angstrom": 11.803, "positions_angstrom": {"Al": [[3.406, 8.854, 2.361], [3.27, 8.413, 11.456], [5.169, 4.094, 5.292], [1.41, 7.384, 3.72], [5.521, 2.757, 8.497], [0.7, 5.208, 2.233], [3.492, 7.63, 8.86], [9.834, 10.676, 4.234], [10.891, 1.725, 10.224], [4.813, 0.17, 7.98], [2.258, 4.726, 4.852], [10.583, 7.633, 3.449], [3.924, 6.638, 4.021], [10.937, 0.826, 2.61], [9.88, 3.484, 2.448], [10.238, 6.258, 1.216], [1.768, 10.287, 0.404], [1.625, 0.393, 4.406]], "Ti": [[4.201, 11.391, 2.953], [2.362, 9.661, 5.065], [7.079, 11.054, 4.254], [0.706, 8.576, 10.431], [9.526, 6.658, 7.869], [10.981, 5.027, 4.554], [5.177, 4.848, 0.158], [8.802, 10.818, 1.777], [8.545, 2.527, 8.812], [11.478, 10.968, 6.377], [10.683, 2.099, 5.009], [2.98, 4.596, 7.857], [7.069, 4.806, 7.187], [8.992, 1.328, 0.28], [11.505, 7.888, 6.006], [0.495, 9.989, 2.893], [1.838, 0.803, 1.806], [7.763, 5.87, 9.886], [5.434, 8.917, 4.707]], "W": [[2.519, 3.696, 0.971], [2.129, 1.107, 11.193], [8.39, 5.902, 3.017], [10.759, 9.014, 8.442], [4.164, 9.451, 7.137], [8.933, 0.579, 6.235], [10.106, 7.151, 10.514], [5.817, 7.043, 2.15], [9.628, 11.503, 8.492], [5.19, 5.438, 9.265], [11.436, 11.649, 0.294], [8.454, 1.329, 3.579], [6.57, 0.495, 1.51], [7.062, 10.528, 11.391], [5.262, 4.48, 2.726], [6.738, 2.959, 10.89], [8.134, 8.896, 9.308], [3.949, 2.124, 6.318], [2.673, 1.655, 8.74], [7.849, 3.757, 4.54], [0.461, 11.299, 9.339], [4.504, 2.017, 1.146], [9.754, 10.296, 10.784], [7.258, 0.314, 9.306], [2.828, 5.862, 10.636], [2.958, 10.584, 9.587], [0.36, 4.744, 6.962], [0.017, 2.669, 0.713], [6.15, 9.567, 1.935], [2.228, 11.655, 6.974], [4.345, 10.801, 0.361], [8.912, 6.592, 5.44], [6.684, 1.827, 6.284], [0.904, 7.658, 1.121], [3.365, 2.441, 3.672], [11.387, 1.75, 7.71], [4.591, 11.551, 5.445], [8.951, 9.216, 6.359], [0.387, 5.474, 11.386], [0.657, 6.582, 8.715], [7.282, 3.148, 1.62], [1.155, 3.592, 9.842], [4.678, 6.46, 6.635], [3.163, 6.264, 1.419], [0.761, 2.901, 3.353], [5.82, 1.815, 3.772], [9.663, 4.004, 11.413], [6.542, 7.656, 7.776], [2.207, 7.039, 6.27], [3.799, 3.298, 10.406], [7.704, 5.53, 0.622], [6.449, 6.288, 4.74], [5.467, 9.795, 9.439], [10.574, 4.39, 9.033], [5.753, 7.631, 11.056], [1.47, 9.136, 7.741], [1.411, 2.476, 6.104], [8.13, 8.131, 0.458], [4.984, 0.826, 10.503], [9.409, 3.842, 6.641], [6.861, 10.575, 7.026], [10.559, 9.044, 1.203], [8.038, 8.594, 3.525]]}}, "structure_relaxed_by_dft": {"cubic_cell_side_angstrom": 11.787, "positions_angstrom": {"Al": [[3.349, 8.853, 2.368], [3.328, 8.42, 11.454], [5.135, 4.052, 5.311], [1.336, 7.338, 3.754], [5.547, 2.688, 8.46], [0.72, 5.199, 2.251], [3.511, 7.613, 8.856], [9.829, 10.688, 4.242], [10.916, 1.752, 10.221], [4.836, 0.133, 7.969], [2.318, 4.668, 4.904], [10.532, 7.617, 3.442], [3.859, 6.627, 3.986], [10.951, 0.812, 2.631], [9.866, 3.492, 2.488], [10.201, 6.228, 1.205], [1.756, 10.265, 0.427], [1.606, 0.403, 4.44]], "Ti": [[4.166, 11.385, 2.969], [2.365, 9.62, 5.052], [7.06, 11.051, 4.217], [0.69, 8.585, 10.459], [9.518, 6.702, 7.854], [11.016, 5.039, 4.576], [5.147, 4.85, 0.144], [8.776, 10.813, 1.813], [8.578, 2.543, 8.825], [11.495, 10.937, 6.368], [10.593, 2.147, 5.04], [3.036, 4.503, 7.804], [7.01, 4.754, 7.176], [9.056, 1.346, 0.331], [11.477, 7.901, 5.98], [0.478, 10.003, 2.9], [1.812, 0.811, 1.832], [7.801, 5.849, 9.827], [5.352, 8.892, 4.605]], "W": [[2.525, 3.7, 0.98], [2.146, 1.13, 11.186], [8.344, 5.923, 3.001], [10.762, 8.995, 8.438], [4.185, 9.399, 7.137], [8.928, 0.557, 6.261], [10.1, 7.215, 10.532], [5.792, 7.077, 2.131], [9.664, 11.51, 8.529], [5.233, 5.41, 9.201], [11.443, 11.651, 0.295], [8.468, 1.342, 3.494], [6.56, 0.504, 1.508], [7.042, 10.529, 11.366], [5.264, 4.47, 2.731], [6.752, 2.928, 10.867], [8.137, 8.926, 9.249], [3.911, 2.04, 6.278], [2.686, 1.639, 8.747], [7.833, 3.759, 4.57], [0.467, 11.265, 9.322], [4.52, 2.036, 1.147], [9.751, 10.279, 10.798], [7.264, 0.302, 9.232], [2.841, 5.809, 10.555], [2.973, 10.551, 9.59], [0.408, 4.758, 6.955], [0.028, 2.708, 0.719], [6.118, 9.607, 1.916], [2.328, 11.58, 6.952], [4.25, 10.953, 0.392], [8.85, 6.542, 5.437], [6.645, 1.74, 6.239], [0.898, 7.659, 1.153], [3.357, 2.454, 3.624], [11.293, 1.813, 7.674], [4.644, 11.442, 5.444], [8.989, 9.214, 6.342], [0.395, 5.506, 11.393], [0.66, 6.543, 8.746], [7.273, 3.16, 1.616], [1.176, 3.589, 9.865], [4.611, 6.425, 6.598], [3.173, 6.253, 1.354], [0.741, 2.914, 3.417], [5.845, 1.82, 3.748], [9.618, 3.996, 11.411], [6.532, 7.657, 7.707], [2.163, 6.982, 6.257], [3.847, 3.276, 10.368], [7.634, 5.573, 0.624], [6.378, 6.265, 4.716], [5.49, 9.724, 9.42], [10.558, 4.395, 9.032], [5.74, 7.514, 10.877], [1.485, 9.099, 7.75], [1.388, 2.474, 6.136], [8.048, 8.174, 0.436], [5.012, 0.819, 10.468], [9.399, 3.995, 6.669], [6.886, 10.538, 6.988], [10.495, 9.014, 1.185], [7.95, 8.601, 3.625]]}}, "run_times": ["melt and quench on the learned potential PET-MAD-S 1.6, 6 runs (100 atoms): 4,669 to 12,686 s each on 4 vCPUs (AMD EPYC, Intel Xeon).", "tight r²SCAN relaxation in our DFT code, 6 runs (100 atoms): 25 to 75 s each on 16 vCPUs (AMD EPYC, Intel Xeon).", "r²SCAN relaxations in our DFT code at a strain of each sign, 23 runs (100 atoms): 48 to 174 s each on 16 vCPUs (AMD EPYC, Intel Xeon)."]}